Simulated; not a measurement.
{"formula": "CaMn(SO4)2", "space_group": "C2/m", "property": "electric field gradients and quadrupole couplings", "method": {"name": "r²SCAN+U (U = 1.7 eV on Mn)", "program": "dft", "known_error": "In our tests on 74 crystals, none a known magnet or with a U, 83 quadrupole couplings lay typically 10% from the measured ones, but small ones can be far off, and in four salts with nearly degenerate d orbitals Fe's Mössbauer splittings were mostly 1.6 to 3 times too large."}, "notes": ["The gradients are for atoms at rest. Vzz is the tensor's principal value of largest size. A coupling is the size of eQVzz/h, for the isotope's tabulated quadrupole moment Q (Stone, IAEA, INDC(NDS)-0833, 2021). A site's number counts its element's sites in the structure's order.", "The gradients are those of the magnetic state, whose order, uneven filling of the orbitals or slight distortion can give a site a gradient or an asymmetry that the structure's symmetry forbids. Where it makes a site's atoms differ, the largest is given. An NQR line leaves out the hyperfine field of that order, which would split it.", "The remaining notes are on the crystal's structure and ground state.", "In our tests on oxides of divalent Mn or Ni, the gap in r²SCAN with a U was mostly too narrow, by up to 1.8 eV.", "r²SCAN+U can choose the wrong magnetic order, or give one to a crystal that really has none."], "caution": "Some of these results are doubtful; see the notes after them.", "structure": {"cell": {"a": 8.132, "b": 5.306, "c": 7.2, "beta": 91.75}, "sites": [["Ca", "2a", 0, 0, 0], ["Mn", "2c", 0, 0, 0.5], ["S", "4i", 0.362, 0, 0.7372], ["O", "4i", 0.2527, 0, 0.5727], ["O", "4i", 0.2753, 0, 0.9131], ["O", "8j", 0.0311, 0.2706, 0.2666]], "relaxed_in": "r²SCAN+U (U = 1.7 eV on Mn)", "starting_structure": "a calculated one, made by putting other elements into a structure from the Materials Project or the Crystallography Open Database and relaxing it with the learned potential PET-OMat"}, "values": {"sites": {"Ca": {"Vzz_1e21_V_per_m2": -2.84, "asymmetry": 0.66, "isotope": "43Ca", "quadrupole_coupling_size_MHz": 2.8, "highest_NQR_line_MHz": 0.573}, "Mn": {"Vzz_1e21_V_per_m2": -3.39, "asymmetry": 0.38, "Vzz_axis": "towards a neighbouring O", "isotope": "55Mn", "quadrupole_coupling_size_MHz": 27.1, "highest_NQR_line_MHz": 7.9}, "S": {"Vzz_1e21_V_per_m2": -0.82, "asymmetry": 0.96, "isotope": "33S", "quadrupole_coupling_size_MHz": 1.38, "highest_NQR_line_MHz": 0.789}, "O1": {"Vzz_1e21_V_per_m2": 13.9, "asymmetry": 0.19, "isotope": "17O", "quadrupole_coupling_size_MHz": 8.63, "highest_NQR_line_MHz": 2.57}, "O2": {"Vzz_1e21_V_per_m2": 13.3, "asymmetry": 0.13, "isotope": "17O", "quadrupole_coupling_size_MHz": 8.25, "highest_NQR_line_MHz": 2.47}, "O3": {"Vzz_1e21_V_per_m2": 13.9, "asymmetry": 0.17, "isotope": "17O", "quadrupole_coupling_size_MHz": 8.62, "highest_NQR_line_MHz": 2.57}}}, "ground_state": {"method": "r²SCAN+U", "program": "dft", "energy_above_hull_meV_per_atom": 18, "magnetic_order": "antiferromagnetic"}, "notes_on_the_results": {"notes": ["By Löwdin's projections, Mn's d orbitals hold 5.18 electrons, and dxy + dx²−y² − (dxz + dyz)/2 − dz² is −0.01, with z along the axis of Vzz. These counts move charge from anions to cations, so they compare only between sites with like neighbours, and to about 0.03 electron. A positive imbalance makes Vzz more positive, but uneven p orbitals, which aren't counted, often outweigh it.", "Where the asymmetry is near 1, Vzz's sign and axis say little."]}, "run_times": {"this_property": ["r²SCAN+U single point with electric field gradients (24 atoms, 150 k-points, spin-polarised): 33 s on 16 vCPUs (AMD EPYC).", "r²SCAN+U single point (24 atoms, 150 k-points, spin-polarised): 43 s on 16 vCPUs (AMD EPYC).", "Together these used 20 vCPU-minutes."]}}